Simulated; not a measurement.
{"formula": "NbNi12Al3", "space_group": "P4/mmm", "property": "relaxed structure and formation energy", "method": {"name": "r²SCAN", "program": "dft", "known_error": "On magnetic metals in our tests, it missed measured formation enthalpies by 0.08 eV per atom and volumes by 2% on average. Its competing phases and elements may have used any of our builds. Put on one zero, their energies agreed within 0.13 meV per atom in nine of ten, but about one magnetic run in fifty ended in another state."}, "notes": ["A learned potential took the relaxation's first steps, and DFT finished it. No distortion of lower symmetry was looked for, except any that an order of spins or orbitals brings, so the crystal may be unstable against one.", "The hull is built from a list of measured and predicted phases of these elements, in the same method. Most of those were relaxed by a learned potential and then loosely by DFT, which in a few left the potential's cell as it was.", "In our tests the cohesive energies of 22 transition metals missed by 0.4 eV per atom on average, and a compound carries its elements' errors in proportion.", "The states at the Fermi level are averaged over about 0.1 eV.", "A label such as Ni1 counts that element's sites, in the structure's order.", "The formation energy is relative to bcc Nb, ferromagnetic fcc Ni and fcc Al.", "Our list of phases has no other structure of this formula, so none was compared."], "caution": "Some of these results are doubtful; see the notes after them.", "structure": {"cell": {"a": 3.567, "c": 14.105}, "sites": [["Nb", "1a", 0, 0, 0], ["Ni", "1c", 0.5, 0.5, 0], ["Ni", "1d", 0.5, 0.5, 0.5], ["Ni", "2h", 0.5, 0.5, 0.2533], ["Ni", "4i", 0, 0.5, 0.1294], ["Ni", "4i", 0, 0.5, 0.3771], ["Al", "1b", 0, 0, 0.5], ["Al", "2g", 0, 0, 0.2557]], "relaxed_in": "r²SCAN", "before_relaxation": {"source": "a calculated one, made by putting other elements into a structure from the Materials Project or the Crystallography Open Database and relaxing it with the learned potential PET-OMat", "space_group": "P4/mmm", "cell": {"a": 3.602, "c": 14.197}, "sites": [["Nb", "1a", 0, 0, 0], ["Ni", "1c", 0.5, 0.5, 0], ["Ni", "1d", 0.5, 0.5, 0.5], ["Ni", "2h", 0.5, 0.5, 0.2528], ["Ni", "4i", 0, 0.5, 0.1295], ["Ni", "4i", 0, 0.5, 0.377], ["Al", "1b", 0, 0, 0.5], ["Al", "2g", 0, 0, 0.2563]]}}, "values": {"formation_energy_eV_per_atom": -0.399, "energy_above_hull_meV_per_atom": 1, "cohesive_energy_eV_per_atom": 4.96, "band_gap_eV": 0.0, "states_at_fermi_level_per_eV_per_atom": 0.48, "unenhanced_sommerfeld_coefficient_mJ_per_K2_per_mol_of_atoms": 1.14, "density_g_per_cm3": 8.12, "volume_Å3_per_atom": 11.22, "magnetic_order": "ferromagnetic", "kind_of_order_is_decided_in_this_method": false, "net_moment_μB_per_formula_unit": 1.68, "dimensions_of_bonding": 3, "is_polar": false, "nearest_neighbours_Å": {"Ni–Al": 2.47, "Ni–Ni": 2.49, "Nb–Ni": 2.52}, "neighbours": {"Nb": "12 Ni (4 at 2.52 and 8 at 2.55 Å) [cuboctahedron]", "Ni1": "4 Nb at 2.52 Å and 8 Ni at 2.55 Å [cuboctahedron]", "Ni2 and Ni3": "8 Ni at 2.49 to 2.50 Å and 4 Al at 2.52 Å [cuboctahedron]", "Ni4": "8 Ni (2 at 2.50, 4 at 2.52 and 2 at 2.55 Å), 2 Al at 2.52 Å and 2 Nb at 2.55 Å [cuboctahedron]", "Ni5": "4 Al (2 at 2.47 and 2 at 2.49 Å) and 8 Ni (2 at 2.49, 2 at 2.50 and 4 at 2.52 Å) [cuboctahedron]", "Al1 and Al2": "12 Ni at 2.47 to 2.52 Å [cuboctahedron]"}, "shortest_distances_of_other_pairs_Å": {"Al–Al": 3.45, "Nb–Nb": 3.57, "Nb–Al": 3.61}, "lowest_mixture_of_other_formulas": [{"formula": "NbNi9Al2", "space_group": "P4/mmm", "share_of_atoms": 0.75, "formation_energy_eV_per_atom": -0.393, "structure_is_from": "the Materials Project"}, {"formula": "Ni3Al", "space_group": "Pm-3m", "share_of_atoms": 0.25, "formation_energy_eV_per_atom": -0.424, "structure_is_from": "the Materials Project"}], "energy_above_that_mixture_meV_per_atom": 1}, "notes_on_the_results": {"notes": ["The relaxed crystal is itself among the listed phases, one from Alexandria.", "The magnetic order is undecided, since the lowest states are too close to rank with confidence. DFT often gives a metal weak moments that the real one lacks, so this one's may not be real."]}, "run_times": {"relaxation_and_ground_state": ["The learned potential PET-OMat, first guess at the structure, which DFT may not use (16 atoms): 10 s on 4 vCPUs (AMD EPYC).", "r²SCAN single point, 14 runs (16 atoms): from 15 s (50 k-points, spin-polarised) to 70 s (256 k-points, spin-polarised, light settings) on 4 vCPUs (AMD EPYC), summing to 11 min.", "r²SCAN single point, 22 runs (spin-polarised): from 12 s (16 atoms, 256 k-points, light settings) to 91 s (32 atoms, 676 k-points) on 16 vCPUs (AMD EPYC), summing to 12 min.", "r²SCAN relaxation (16 atoms, 256 k-points, spin-polarised, 5 steps): 23 s on 16 vCPUs (AMD EPYC).", "r²SCAN single point, 10 runs (32 atoms, 128 k-points, spin-polarised, light settings): 2.0 to 7.0 min each on 16 vCPUs, summing to 40 min.", "r²SCAN single point with band energies (16 atoms, 1,352 k-points, bands at 141 k-points, spin-polarised): 40 s on 16 vCPUs (AMD EPYC).", "Together these used 15 vCPU-hours."]}}